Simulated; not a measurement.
{"formula": "RbFeCl3·2H2O", "space_group": "Pcca", "property": "effective masses", "method": {"name": "r²SCAN+U without spin–orbit coupling or phonons, as the bare bands' conductivity masses, averaged over each edge's carriers at 300 K", "program": "The DFT code and BoltzTraP2 26.3.1"}, "notes": ["A carrier's mass is the harmonic mean over directions.", "The distance to the next band is the least at one k-point, among the states within 0.1 eV of the edge.", "The moments are held in their order, which a real crystal may have lost at 300 K. Another order, even of nearly the same energy, can halve or double a heavy mass.", "Values are capped at 50 mₑ. A heavier mass is only rough, and the interpolation's noise can make it far too light.", "These masses can depend strongly on the U, and with the same U two codes differed by a quarter in one of our tests. Real carriers in such a crystal may hop as small polarons, which are left out.", "The remaining notes are on the crystal's structure and ground state.", "In our tests on five chlorides and bromides, the gap in r²SCAN with a U was up to 1.5 eV too narrow.", "r²SCAN+U can choose the wrong magnetic order, or give one to a crystal that really has none."], "caution": "Some of these results are doubtful; see the notes after them.", "structure": {"cell": {"a": 8.923, "b": 6.907, "c": 11.308}, "sites": [["Rb", "4d", 0.25, 0, 0.1517], ["Fe", "4c", 0, 0.4693, 0.25], ["O", "8f", 0.0717, 0.3146, 0.8691], ["H", "8f", 0.0227, 0.3041, 0.9462], ["H", "8f", 0.1791, 0.299, 0.8835], ["Cl", "4e", 0.25, 0.5, 0.1486], ["Cl", "8f", 0.0869, 0.2129, 0.3904]], "relaxed_in": "r²SCAN+U (U = 2.5 eV on Fe)", "starting_structure": "a measured one, of the deuterated compound, from the Crystallography Open Database"}, "values": {"electron_mass_mₑ": 31, "electron_masses_by_direction_mₑ": {"along b": 14, "along c": "over 50", "along a": "over 50"}, "electron_density_of_states_mass_mₑ": 16, "effective_density_of_conduction_states_at_300_K_per_cm3": 1.7e+21, "conduction_bottom_at": "Γ", "distance_to_the_next_conduction_band_of_its_spin_eV": 0.0, "hole_mass_mₑ": 35, "hole_masses_by_direction_mₑ": {"along a": 12, "along b": "over 50", "along c": "over 50"}, "hole_density_of_states_mass_mₑ": 19, "effective_density_of_valence_states_at_300_K_per_cm3": 2.1e+21, "valence_top_at": "Γ", "distance_to_the_next_valence_band_of_its_spin_eV": 0.0}, "ground_state": {"method": "r²SCAN+U", "program": "dft", "energy_above_hull_meV_per_atom": 0, "magnetic_order": "antiferromagnetic"}, "notes_on_the_results": {"notes": ["Electrons, whose edge lies at Γ: 13.7 mₑ along b, 67 along c and 100 along a, with a harmonic mean of 30.8. Their density-of-states mass, with all bands and valleys, is 16.5 mₑ. At the edge's own wavevector, the next band of its spin lies 0.03 eV higher. Among the states within 0.1 eV of the edge, that vertical distance falls to zero.", "Holes, whose edge lies at Γ: 12.5 mₑ along a, 320 along b and 320 along c, with a harmonic mean of 34.9. Their density-of-states mass, with all bands and valleys, is 19.4 mₑ. At the edge's own wavevector, the next band of its spin lies 0.01 eV lower. Among the states within 0.1 eV of the edge, that vertical distance falls to zero."], "on_the_method": {"known_error": "We have no test on magnets or on bands as narrow as its electrons' and holes', whose masses depend strongly on the functional and the U, and whose real carriers often hop as small polarons."}}, "run_times": {"this_property": ["r²SCAN+U single point with band energies, 4 runs (44 atoms, 72 k-points, spin-polarised): from 83 s (bands at 24 k-points) to 6.0 min (bands at 320 k-points) on 16 vCPUs (AMD EPYC), summing to 17 min.", "BoltzTraP2, band interpolation and Boltzmann transport (44 atoms, 12 bands, 80 irreducible k-points): 4 s on 4 vCPUs (AMD EPYC).", "Together these used 4.6 vCPU-hours."]}}